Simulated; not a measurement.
{"series": "added X (10.4 per nm², or 4/3 for each (1×1) cell of the unreconstructed face), on bare Si(111), with adatoms and rest atoms (2×2)", "what_changes": "the halogen X", "about": "These values are gathered from the members' own records, and the series may have further members that aren't given here. A pair of members is compared in the methods that have both. The methods disagree on it if two put it in opposite orders, each by more than any stated margin, and it's otherwise too close to tell if one is within that margin. Signs are counted likewise. A percentage is null where the mean size is within the margin. Agreement between methods doesn't show that they're right.", "quantities": [{"quantity": "the mean energy of 1/2 X₂(g) → X(surface), in eV", "methods_and_checks": ["r²SCAN+rVV10, on the lowest structures that a search on learned potentials and DFT's relaxations found. A mean or a change counts from the starting surface. RPBE, rev-vdW-DF2 and HSE06 are single points on the r²SCAN+rVV10 structures and lattice, and of those only rev-vdW-DF2 has dispersion. The cell keeps the untreated lattice, so a modified layer can be strained. Energies have no zero-point, thermal or spin–orbit terms, and none is a barrier. Against measurements, r²SCAN+rVV10 overbound atoms on metals by a mean 12% of their bonds (28% for halogens), where RPBE erred by 5%, and its shifts of levels were off by 38%. Both missed our marks. No binding energy was checked on a semiconductor."], "members": [{"member": "F", "note": "Back bonds broken in the cell: 10. Added atoms that lie beneath a neighbour: 0. Atoms other than H, N, O, S and halogens that lie over 1.2 Å from the starting places that they best match: 3 Si (up to 4.7 Å). New bonds among the surface's own atoms: 2 Si–Si.", "r²SCAN+rVV10": -4.7, "RPBE": -4.21, "rev-vdW-DF2": -4.44, "HSE06": -4.61}, {"member": "Cl", "note": "Back bonds broken in the cell: 10. Added atoms that lie beneath a neighbour: 0. Atoms other than H, N, O, S and halogens that lie over 1.2 Å from the starting places that they best match: 3 Si (up to 5.6 Å; 1 lifted by over 1.5 Å, and at most 3.3). New bonds among the surface's own atoms: 2 Si–Si.", "r²SCAN+rVV10": -2.51, "RPBE": -2.0, "rev-vdW-DF2": -2.31, "HSE06": -2.32}, {"member": "Br", "note": "Back bonds broken in the cell: 10. Added atoms that lie beneath a neighbour: 0. Atoms other than H, N, O, S and halogens that lie over 1.2 Å from the starting places that they best match: 3 Si (up to 5.6 Å; 3 lifted by over 1.5 Å, and at most 3.5). New bonds among the surface's own atoms: 2 Si–Si.", "r²SCAN+rVV10": -2.05, "RPBE": -1.48, "rev-vdW-DF2": -1.86, "HSE06": -1.83}, {"member": "I", "note": "Back bonds broken in the cell: 14. Added atoms that lie beneath a neighbour: 1. Atoms other than H, N, O, S and halogens that lie over 1.2 Å from the starting places that they best match: 5 Si (up to 6.6 Å; 3 lifted by over 1.5 Å, and at most 4.7). New bonds among the surface's own atoms: 4 Si–Si. DFT also reached a lower structure, which doesn't count, as SiI₄ had come off it. The lowest that doesn't count lies 0.20 eV a cell below this one (under 1% of the first reaction's size).", "r²SCAN+rVV10": -1.33, "RPBE": -0.77, "rev-vdW-DF2": -1.23, "HSE06": -1.09}], "agreement": {"margin": 0.03, "all methods": {"on_each_member's_sign": {"agree": 4, "disagree": 0}, "on_each_pair's_order": {"agree": 6, "disagree": 0}}, "RPBE against r²SCAN+rVV10": {"on_each_member's_sign": {"agree": 4, "disagree": 0}, "on_each_pair's_order": {"agree": 6, "disagree": 0}, "mean_difference": 0.532, "mean_absolute_difference_as_percent_of_the_mean_size": 20.1, "mean_absolute_difference_in_changes_between_members_as_percent_of_their_mean_size": 2.7}, "rev-vdW-DF2 against r²SCAN+rVV10": {"on_each_member's_sign": {"agree": 4, "disagree": 0}, "on_each_pair's_order": {"agree": 6, "disagree": 0}, "mean_difference": 0.187, "mean_absolute_difference_as_percent_of_the_mean_size": 7.1, "mean_absolute_difference_in_changes_between_members_as_percent_of_their_mean_size": 4.6}, "HSE06 against r²SCAN+rVV10": {"on_each_member's_sign": {"agree": 4, "disagree": 0}, "on_each_pair's_order": {"agree": 6, "disagree": 0}, "mean_difference": 0.185, "mean_absolute_difference_as_percent_of_the_mean_size": 7.0, "mean_absolute_difference_in_changes_between_members_as_percent_of_their_mean_size": 4.5}}}, {"quantity": "the rise of the vacuum level over the slab's inside, in eV", "methods_and_checks": ["r²SCAN+rVV10, on the lowest structures that a search on learned potentials and DFT's relaxations found. A mean or a change counts from the starting surface. RPBE, rev-vdW-DF2 and HSE06 are single points on the r²SCAN+rVV10 structures and lattice, and of those only rev-vdW-DF2 has dispersion. The cell keeps the untreated lattice, so a modified layer can be strained. Energies have no zero-point, thermal or spin–orbit terms, and none is a barrier. Against measurements, r²SCAN+rVV10 overbound atoms on metals by a mean 12% of their bonds (28% for halogens), where RPBE erred by 5%, and its shifts of levels were off by 38%. Both missed our marks. No binding energy was checked on a semiconductor. A rebuilt layer's shift of levels depends on the structure that its search ended in, which all the methods share. In 76 such layers a second search moved it by a mean 22% (0.24 eV) in r²SCAN+rVV10, and by up to 2 eV, with a change of sign. It moved 78 plain overlayers' shifts by a mean 4%, and seven of those by 0.05 to 0.5 eV."], "members": [{"member": "F", "r²SCAN+rVV10": 1.52, "RPBE": 1.48, "rev-vdW-DF2": 1.54, "HSE06": 1.74}, {"member": "Cl", "r²SCAN+rVV10": 0.97, "RPBE": 0.95, "rev-vdW-DF2": 0.98, "HSE06": 1.14}, {"member": "Br", "r²SCAN+rVV10": 0.78, "RPBE": 0.71, "rev-vdW-DF2": 0.76, "HSE06": 0.93}, {"member": "I", "r²SCAN+rVV10": 0.16, "RPBE": 0.15, "rev-vdW-DF2": 0.17, "HSE06": 0.28}], "agreement": {"margin": 0.03, "all methods": {"on_each_member's_sign": {"agree": 4, "disagree": 0}, "on_each_pair's_order": {"agree": 6, "disagree": 0}}, "RPBE against r²SCAN+rVV10": {"on_each_member's_sign": {"agree": 4, "disagree": 0}, "on_each_pair's_order": {"agree": 6, "disagree": 0}, "mean_difference": -0.035, "mean_absolute_difference_as_percent_of_the_mean_size": 4.1, "mean_absolute_difference_in_changes_between_members_as_percent_of_their_mean_size": 4.7}, "rev-vdW-DF2 against r²SCAN+rVV10": {"on_each_member's_sign": {"agree": 4, "disagree": 0}, "on_each_pair's_order": {"agree": 6, "disagree": 0}, "mean_difference": 0.005, "mean_absolute_difference_as_percent_of_the_mean_size": 1.7, "mean_absolute_difference_in_changes_between_members_as_percent_of_their_mean_size": 2.8}, "HSE06 against r²SCAN+rVV10": {"on_each_member's_sign": {"agree": 4, "disagree": 0}, "on_each_pair's_order": {"agree": 6, "disagree": 0}, "mean_difference": 0.165, "mean_absolute_difference_as_percent_of_the_mean_size": 19.2, "mean_absolute_difference_in_changes_between_members_as_percent_of_their_mean_size": 7.5}}}, {"quantity": "the energy to take off SiX₃(g), in eV", "methods_and_checks": ["r²SCAN+rVV10. Each value is one local removal from the lowest structure that a search found, with ligands from within 5 Å. What stays behind was only relaxed, so a value is an upper bound, and can jump by several eV between members with the atom that was within reach and how well its hole heals. All the methods share those structures, so their agreement doesn't make such a jump a trend in etching. None has been checked against a measurement. RPBE, rev-vdW-DF2 and HSE06 are single points on the r²SCAN+rVV10 structures and lattice, and of those only rev-vdW-DF2 has dispersion. The cell keeps the untreated lattice, so a modified layer can be strained. Energies have no zero-point, thermal or spin–orbit terms, and none is a barrier."], "members": [{"member": "F", "note": "Bonds cut: 1 Si–Si. It had 3 of its 3 ligands already.", "r²SCAN+rVV10": 3.19, "RPBE": 2.49, "rev-vdW-DF2": 3.09, "HSE06": 2.9}, {"member": "Cl", "note": "Bonds cut: 1 Si–Si. It had 3 of its 3 ligands already.", "r²SCAN+rVV10": 2.52, "RPBE": 1.48, "rev-vdW-DF2": 2.49, "HSE06": 2.09}, {"member": "Br", "note": "Bonds cut: 1 Si–Si. It had 3 of its 3 ligands already.", "r²SCAN+rVV10": 1.97, "RPBE": 0.76, "rev-vdW-DF2": 1.97, "HSE06": 1.44}, {"member": "I", "note": "Bonds cut: 2 Si–Si and 1 Si–I. It had 2 of its 3 ligands, and took 1 from other atoms. Its own record lists a doubt.", "r²SCAN+rVV10": 1.38, "RPBE": -0.04, "rev-vdW-DF2": 1.57, "HSE06": 0.77}], "agreement": {"margin": 0.03, "all methods": {"on_each_member's_sign": {"agree": 3, "disagree": 1}, "on_each_pair's_order": {"agree": 6, "disagree": 0}}, "RPBE against r²SCAN+rVV10": {"on_each_member's_sign": {"agree": 3, "disagree": 1}, "on_each_pair's_order": {"agree": 6, "disagree": 0}, "mean_difference": -1.09, "mean_absolute_difference_as_percent_of_the_mean_size": 48.2, "mean_absolute_difference_in_changes_between_members_as_percent_of_their_mean_size": 39.0}, "rev-vdW-DF2 against r²SCAN+rVV10": {"on_each_member's_sign": {"agree": 4, "disagree": 0}, "on_each_pair's_order": {"agree": 6, "disagree": 0}, "mean_difference": 0.015, "mean_absolute_difference_as_percent_of_the_mean_size": 3.5, "mean_absolute_difference_in_changes_between_members_as_percent_of_their_mean_size": 15.1}, "HSE06 against r²SCAN+rVV10": {"on_each_member's_sign": {"agree": 4, "disagree": 0}, "on_each_pair's_order": {"agree": 6, "disagree": 0}, "mean_difference": -0.465, "mean_absolute_difference_as_percent_of_the_mean_size": 20.5, "mean_absolute_difference_in_changes_between_members_as_percent_of_their_mean_size": 17.7}}}, {"quantity": "the energy to take off SiX₂(g), in eV", "methods_and_checks": ["r²SCAN+rVV10. Each value is one local removal from the lowest structure that a search found, with ligands from within 5 Å. What stays behind was only relaxed, so a value is an upper bound, and can jump by several eV between members with the atom that was within reach and how well its hole heals. All the methods share those structures, so their agreement doesn't make such a jump a trend in etching. None has been checked against a measurement. RPBE, rev-vdW-DF2 and HSE06 are single points on the r²SCAN+rVV10 structures and lattice, and of those only rev-vdW-DF2 has dispersion. The cell keeps the untreated lattice, so a modified layer can be strained. Energies have no zero-point, thermal or spin–orbit terms, and none is a barrier."], "members": [{"member": "F", "note": "Bonds cut: 1 Si–Si and 1 Si–F. It had 2 of its 2 ligands already.", "r²SCAN+rVV10": 2.39, "RPBE": 1.45, "rev-vdW-DF2": 1.91, "HSE06": 1.94}, {"member": "Cl", "note": "Bonds cut: 1 Si–Si and 1 Si–Cl. It had 2 of its 2 ligands already.", "r²SCAN+rVV10": 1.82, "RPBE": 0.9, "rev-vdW-DF2": 1.5, "HSE06": 1.36}, {"member": "Br", "note": "Bonds cut: 1 Si–Si and 1 Si–Br. It had 2 of its 2 ligands already.", "r²SCAN+rVV10": 1.86, "RPBE": 0.78, "rev-vdW-DF2": 1.54, "HSE06": 1.33}, {"member": "I", "note": "Bonds cut: 1 Si–Si and 1 Si–I. It had 2 of its 2 ligands already.", "r²SCAN+rVV10": 1.89, "RPBE": 0.42, "rev-vdW-DF2": 1.6, "HSE06": 1.17}], "agreement": {"margin": 0.03, "all methods": {"on_each_member's_sign": {"agree": 4, "disagree": 0}, "on_each_pair's_order": {"agree": 3, "disagree": 3}}, "RPBE against r²SCAN+rVV10": {"on_each_member's_sign": {"agree": 4, "disagree": 0}, "on_each_pair's_order": {"agree": 3, "disagree": 2, "too_close_to_tell": 1}, "mean_difference": -1.1, "mean_absolute_difference_as_percent_of_the_mean_size": 55.4, "mean_absolute_difference_in_changes_between_members_as_percent_of_their_mean_size": 102.9}, "rev-vdW-DF2 against r²SCAN+rVV10": {"on_each_member's_sign": {"agree": 4, "disagree": 0}, "on_each_pair's_order": {"agree": 5, "disagree": 0, "too_close_to_tell": 1}, "mean_difference": -0.353, "mean_absolute_difference_as_percent_of_the_mean_size": 17.7, "mean_absolute_difference_in_changes_between_members_as_percent_of_their_mean_size": 32.8}, "HSE06 against r²SCAN+rVV10": {"on_each_member's_sign": {"agree": 4, "disagree": 0}, "on_each_pair's_order": {"agree": 3, "disagree": 1, "too_close_to_tell": 2}, "mean_difference": -0.54, "mean_absolute_difference_as_percent_of_the_mean_size": 27.1, "mean_absolute_difference_in_changes_between_members_as_percent_of_their_mean_size": 50.6}}}, {"quantity": "the energy to take off SiX₄(g), in eV", "methods_and_checks": ["r²SCAN+rVV10. Each value is one local removal from the lowest structure that a search found, with ligands from within 5 Å. What stays behind was only relaxed, so a value is an upper bound, and can jump by several eV between members with the atom that was within reach and how well its hole heals. All the methods share those structures, so their agreement doesn't make such a jump a trend in etching. None has been checked against a measurement. RPBE, rev-vdW-DF2 and HSE06 are single points on the r²SCAN+rVV10 structures and lattice, and of those only rev-vdW-DF2 has dispersion. The cell keeps the untreated lattice, so a modified layer can be strained. Energies have no zero-point, thermal or spin–orbit terms, and none is a barrier."], "members": [{"member": "F", "note": "Bonds cut: 1 Si–Si and 1 Si–F. It had 3 of its 4 ligands, and took 1 from other atoms.", "r²SCAN+rVV10": 1.93, "RPBE": 1.35, "rev-vdW-DF2": 1.96, "HSE06": 1.61}, {"member": "Cl", "note": "Bonds cut: 1 Si–Si and 3 Si–Cl. It had 3 of its 4 ligands, but by the net change it left 1 of those behind, and took 2 from other atoms.", "r²SCAN+rVV10": 1.4, "RPBE": -0.6, "rev-vdW-DF2": 1.27, "HSE06": 0.47}, {"member": "Br", "note": "Bonds cut: 1 Si–Si and 1 Si–Br. It had 3 of its 4 ligands, and took 1 from other atoms.", "r²SCAN+rVV10": 0.57, "RPBE": -1.72, "rev-vdW-DF2": 0.44, "HSE06": -0.46}, {"member": "I", "note": "Bonds cut: 1 Si–Si and 1 Si–I. It had 3 of its 4 ligands, and took 1 from other atoms.", "r²SCAN+rVV10": 0.87, "RPBE": -1.26, "rev-vdW-DF2": 0.96, "HSE06": -0.1}], "agreement": {"margin": 0.03, "all methods": {"on_each_member's_sign": {"agree": 1, "disagree": 3}, "on_each_pair's_order": {"agree": 6, "disagree": 0}}, "RPBE against r²SCAN+rVV10": {"on_each_member's_sign": {"agree": 1, "disagree": 3}, "on_each_pair's_order": {"agree": 6, "disagree": 0}, "mean_difference": -1.75, "mean_absolute_difference_as_percent_of_the_mean_size": 146.8, "mean_absolute_difference_in_changes_between_members_as_percent_of_their_mean_size": 114.1}, "rev-vdW-DF2 against r²SCAN+rVV10": {"on_each_member's_sign": {"agree": 4, "disagree": 0}, "on_each_pair's_order": {"agree": 6, "disagree": 0}, "mean_difference": -0.035, "mean_absolute_difference_as_percent_of_the_mean_size": 8.0, "mean_absolute_difference_in_changes_between_members_as_percent_of_their_mean_size": 17.8}, "HSE06 against r²SCAN+rVV10": {"on_each_member's_sign": {"agree": 2, "disagree": 2}, "on_each_pair's_order": {"agree": 6, "disagree": 0}, "mean_difference": -0.812, "mean_absolute_difference_as_percent_of_the_mean_size": 68.1, "mean_absolute_difference_in_changes_between_members_as_percent_of_their_mean_size": 47.1}}}]}